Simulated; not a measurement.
{"formula": "Hf2ZrNiPd3As4", "space_group": "Pm", "property": "electric field gradients and quadrupole couplings", "method": {"name": "r²SCAN", "program": "our DFT code", "known_error": "In our tests on 74 crystals, 83 quadrupole couplings of various elements lay typically 10% from the measured ones, and within 25% four times in five, though small ones can be far off."}, "notes": ["The gradients are for atoms at rest. Vzz is the tensor's principal value of largest size. A coupling is the size of eQVzz/h, for the isotope's tabulated quadrupole moment Q (Stone, IAEA, INDC(NDS)-0833, 2021). A site's number counts its element's sites in the structure's order.", "Spin–orbit coupling is left out, which can move the gradients at and beside Hf. In our tests it moved some heavy elements' by next to nothing, and Bi's in Bi₂Se₃ by over half.", "The gradient at Ni is less sure than the known error says. In our repeats of gradients over 0.3 × 10²¹ V/m² that passed our other checks, our DFT code's and VASP's sizes differed by over a quarter at 17 of 48 sites of Ni and 12 of 44 of Ir, against 4% of all others."], "caution": "Some of these results are doubtful; see the notes after them.", "values": {"sites": {"Hf1": {"Vzz_1e21_V_per_m2": -9.09, "asymmetry": 0.31, "isotope": "177Hf", "quadrupole_coupling_size_MHz": 741, "highest_NQR_line_MHz": 157}, "Hf2": {"Vzz_1e21_V_per_m2": 12.1, "asymmetry": 0.92, "isotope": "177Hf", "quadrupole_coupling_size_MHz": 983, "highest_NQR_line_MHz": 191}, "Zr": {"Vzz_1e21_V_per_m2": -2.6, "asymmetry": 0.22, "isotope": "91Zr", "quadrupole_coupling_size_MHz": 11.1, "highest_NQR_line_MHz": 3.29}, "Ni": {"Vzz_1e21_V_per_m2": -1.21, "asymmetry": 0.46, "isotope": "61Ni", "quadrupole_coupling_size_MHz": 4.73, "highest_NQR_line_MHz": 2.45}, "Pd1": {"Vzz_1e21_V_per_m2": null}, "Pd2": {"Vzz_1e21_V_per_m2": null}, "Pd3": {"Vzz_1e21_V_per_m2": null}, "As1": {"Vzz_1e21_V_per_m2": -15.1, "asymmetry": 0.96, "Vzz_axis": "at 43° to its shortest bond (to Ni)", "isotope": "75As", "quadrupole_coupling_size_MHz": 114, "highest_NQR_line_MHz": 65.2}, "As2": {"Vzz_1e21_V_per_m2": 2.66, "asymmetry": 0.41, "Vzz_axis": "at 61° to its shortest bond (to Pd)", "isotope": "75As", "quadrupole_coupling_size_MHz": 20.0, "highest_NQR_line_MHz": 10.3}, "As3": {"Vzz_1e21_V_per_m2": 4.44, "asymmetry": 0.13, "Vzz_axis": "at 55° to its shortest bond (to Ni)", "isotope": "75As", "quadrupole_coupling_size_MHz": 33.4, "highest_NQR_line_MHz": 16.8}, "As4": {"Vzz_1e21_V_per_m2": 12.6, "asymmetry": 0.08, "Vzz_axis": "towards a neighbouring Pd", "isotope": "75As", "quadrupole_coupling_size_MHz": 94.6, "highest_NQR_line_MHz": 47.3}}}, "structure": {"cell": {"a": 6.553, "b": 3.885, "c": 7.553, "beta": 90.31}, "sites": [["Hf", "1a", 0, 0, 0], ["Hf", "1b", 0.071, 0.5, 0.3709], ["Zr", "1a", 0.5022, 0, 0.8554], ["Ni", "1a", 0.3832, 0, 0.2298], ["Pd", "1a", 0.9145, 0, 0.6199], ["Pd", "1b", 0.1855, 0.5, 0.7433], ["Pd", "1b", 0.679, 0.5, 0.1261], ["As", "1a", 0.3214, 0, 0.5364], ["As", "1a", 0.7775, 0, 0.3117], ["As", "1b", 0.2901, 0.5, 0.0674], ["As", "1b", 0.7803, 0.5, 0.8016]], "relaxed_in": "r²SCAN", "starting_structure": "a calculated one from the Open Quantum Materials Database"}, "ground_state": {"method": "r²SCAN", "program": "our DFT code", "energy_above_hull_meV_per_atom": 21, "magnetic_order": "none"}, "notes_on_the_results": {"notes": ["In 10²¹ V/m², Vzz comes out as −3.45 (asymmetry 0.00) at Pd1, +3.61 (asymmetry 0.24) at Pd2 and +2.06 (asymmetry 0.33) at Pd3. That isn't given as a value, since it's what is left of large parts that cancel, on which our codes have disagreed.", "By Löwdin's projections, As1's p orbital along the axis of Vzz holds 1.35 electrons, and the two across it 1.21 each on average; As3's p orbital along the axis of Vzz holds 1.29 electrons, and the two across it 1.31 each on average; As4's p orbital along the axis of Vzz holds 1.20 electrons, and the two across it 1.31 each on average. These counts move charge from anions to cations, so they compare only between sites with like neighbours, and to about 0.03 electron. In our tests an imbalance of under 0.2 electron followed the gradient poorly.", "At Hf1, Hf2, Zr and Ni, a coarser mesh of k-points may change the gradient by up to a quarter, or by 0.04 × 10²¹ V/m² where it is small.", "Where the asymmetry is near 1, Vzz's sign and axis say little."]}, "run_times": {"this_property": ["Our DFT code, r²SCAN single point with electric field gradients, 2 runs (11 atoms): 45 s (448 k-points) and 91 s (924 k-points) on 16 vCPUs (Intel Xeon).", "Our DFT code, r²SCAN single point (11 atoms, 448 k-points): 49 s on 16 vCPUs (Intel Xeon).", "Together these used 49 vCPU-minutes."]}}